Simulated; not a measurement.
{"formula": "Ba3ThSe7", "space_group": "Imm2", "property": "relaxed structure and ground state", "method": {"name": "vdW-DF2", "program": "VASP 6.6.1", "in_general": "The crystal is relaxed with density functional theory in VASP, a plane-wave PAW code, using vdW-DF2, a nonlocal van der Waals functional, with spin. DFT starts from a learned potential's guess (PET-MAD or PET-OMat) where that lies near the starting structure, and from the starting structure too where the guess goes far. A few collinear magnetic orders are tried wherever a moment survives, and the relaxation keeps the starting symmetry unless such an order lowers it. All this is at 0 K, for perfectly ordered crystals, without zero-point energy, spin–orbit coupling or a Hubbard U. VASP gives the energies, forces and stresses, and our own optimiser moves the atoms and the cell, with the stress corrected for the finite cutoff."}, "notes": ["Thorium has no stable isotope, so this crystal is radioactive."], "values": {"volume_Å3_per_atom": 34.74, "density_g_per_cm3": 5.2, "formation_energy_eV_per_atom": -1.74, "band_gap_eV": 0.7, "least_direct_gap_eV": 0.7, "magnetic_order": "none"}, "structure": {"cell": {"a": 6.013, "b": 12.891, "c": 9.859}, "sites": [["Ba", "2a", 0, 0, 0], ["Ba", "4d", 0, 0.2611, 0.2937], ["Th", "2b", 0, 0.5, 0.9088], ["Se", "2a", 0, 0, 0.3485], ["Se", "4c", 0.2929, 0, 0.6995], ["Se", "4d", 0, 0.2674, 0.9493], ["Se", "4d", 0, 0.4033, 0.6126]], "relaxed_in": "vdW-DF2", "starting_structure": "a calculated one from the Materials Project", "before_relaxation": {"space_group": "Imm2", "cell": {"a": 5.867, "b": 12.618, "c": 9.625}, "sites": [["Ba", "2a", 0, 0, 0], ["Ba", "4d", 0, 0.2606, 0.2925], ["Th", "2b", 0, 0.5, 0.9085], ["Se", "2a", 0, 0, 0.35], ["Se", "4c", 0.2969, 0, 0.6985], ["Se", "4d", 0, 0.268, 0.9487], ["Se", "4d", 0, 0.4057, 0.614]]}}, "notes_on_the_results": {"notes": ["Relaxed Ba₃ThSe₇: space group Imm2, 11 atoms in the primitive cell, 34.74 Å³ per atom, 5.20 g/cm³", "Neighbours: Ba1 has 9 Se (5 at 3.44, 2 at 3.45 and 2 at 3.48 Å). Ba2 has 9 Se (7 at 3.40 to 3.64 and 2 at 4.09 Å). Th has 8 Se at 3.03 to 3.17 Å. Se1 has 2 Th at 3.06 Å (158° apart) and 3 Ba (2 at 3.41 and 1 at 3.44 Å). Se2 has 1 Se at 2.49 Å, 1 Th at 3.12 Å and 3 Ba at 3.45 Å. Se3 has 1 Th at 3.03 Å and 4 Ba (3 at 3.40 and 1 at 3.48 Å). Se4 has 1 Se at 2.49 Å, 1 Th at 3.17 Å and 5 Ba (2 at 3.44, 1 at 3.64 and 2 at 4.09 Å).", "Formation energy: −1.740 eV per atom, from bcc Ba (space group Im-3m), fcc Th (space group Fm-3m) and trigonal Se (space group P3_121).", "Magnetism: no moments survive from a start with parallel spins.", "Band gap (vdW-DF2): 0.70 eV, direct, at a point near k = (0.5, 0, 0). The conduction bands are as low at the zone-boundary point k = (0.5, 0.5, 0), to within 0.01 eV. Here k is in the reciprocal axes of the conventional cell."]}, "run_times": {"this_calculation": ["VASP, vdW-DF2 single point, 3 runs (11 atoms): from 54 s (16 k-points, spin-polarised, light settings) to 2.6 min (72 k-points) on 16 vCPUs, summing to 5.7 min.", "The learned potential PET-OMat, finite-difference Hessian to precondition DFT's relaxation (11 atoms): 11 s on 4 vCPUs (Intel Xeon).", "VASP, vdW-DF2 relaxation (11 atoms, 32 k-points, 4 steps): 4.2 min on 16 vCPUs (AMD EPYC).", "VASP, vdW-DF2 single point with band energies (11 atoms, 72 k-points, bands at 96 k-points): 3.9 min on 16 vCPUs (Intel Xeon).", "Together these used 3.7 vCPU-hours."]}}